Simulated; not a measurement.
{"formula": "TaNiAs", "space_group": "Pnma", "property": "orbital make-up of the electronic states", "method": {"name": "r²SCAN, with Löwdin's projections of the states", "program": "our DFT code", "known_error": "In our tests on 61 crystals, our DFT code and VASP agreed within 0.05 eV on a centre and 1 point on a share nine times in ten, but another choice of orbitals often changes a share by 10 to 60% of itself, and typically moves a centre by 0.1 eV, or by 0.3 for an early metal's d and 0.7 for a metal's p."}, "notes": ["Our DFT code projects the states on free atoms' orbitals, made orthogonal by Löwdin's method, and our own script averages over energy, so counts and shares are approximate.", "A shell's centre is the mean energy of the middle 80% of its filled states, over all its element's atoms, and its marks are the means around their 10% and 90% points. Its count includes its share of the bonds, so a formally empty shell has one too.", "Energies are from the Fermi level, and states are counted down to −12 eV, or −17 for Ta 5d, As 4s and As 4p. A shell may have gaps between its marks, so its centre is a mean and needn't be a level. Weight in a distant band can pull a mark far out, and the centre too.", "Densities of states are of both spins, and are converged to about 5%, except beside narrow peaks and in dips. Those at the Fermi level are averaged over about 0.1 eV, so beside a steep edge they take in its tail.", "The rest of the states lies in shells that aren't named, such as most elements' outer s, or in no orbital, as between the atoms. Most metals' empty p shells aren't projected on, so their neighbours' counts and shares take in part of that weight.", "These states are calculated without spin–orbit coupling, which would split Ta 5d."], "structure": {"cell": {"a": 6.301, "b": 3.664, "c": 7.289}, "sites": [["Ta", "4c", 0.0151, 0.25, 0.161], ["Ni", "4c", 0.1654, 0.25, 0.5788], ["As", "4c", 0.2937, 0.25, 0.8815]], "relaxed_in": "r²SCAN", "starting_structure": "a calculated one from the Materials Project"}, "values": {"filled_shells": {"Ta 5d": {"electrons_per_atom": 4.3, "centre_eV": -3.34, "lower_mark_eV": -8.0, "upper_mark_eV": -0.7}, "Ni 3d": {"electrons_per_atom": 8.9, "centre_eV": -2.73, "lower_mark_eV": -4.7, "upper_mark_eV": -1.2}, "As 4s": {"electrons_per_atom": 1.5, "centre_eV": -13.49, "lower_mark_eV": -14.4, "upper_mark_eV": -10.0}, "As 4p": {"electrons_per_atom": 3.7, "centre_eV": -5.87, "lower_mark_eV": -7.9, "upper_mark_eV": -2.8}}, "states_at_the_fermi_level_per_eV_per_atom": 0.12, "mean_states_per_eV_per_atom_in_ranges_from_the_fermi_level": {"−1.5 to 0 eV": 0.56, "−0.3 to 0 eV": 0.26, "0 to 0.3 eV": 0.17, "0 to 1.5 eV": 0.58}, "shares_at_the_fermi_level_percent": {"Ta 5d": 52, "Ni 3d": 31, "As 4p": 10, "As 4s": 1, "the rest": 5}, "states_at_the_fermi_level_per_eV_per_atom_of_its_element": {"Ta 5d": 0.19, "Ni 3d": 0.11, "As 4s": 0.004, "As 4p": 0.037}}, "ground_state": {"method": "r²SCAN", "program": "our DFT code", "energy_above_hull_meV_per_atom": 36, "magnetic_order": "none"}, "notes_on_the_results": {"notes": ["Within 1.5 eV of the Fermi level the density of states, per eV and atom and averaged over about 0.1 eV, is highest (0.95) at −1.00 eV. Within 1.5 eV of the Fermi level it is lowest (0.082) at +0.05 eV."]}, "run_times": {"this_property": ["Our DFT code, r²SCAN single point with density of states (12 atoms, 300 k-points, 1,782-point k-mesh for the density of states): 29 s on 16 vCPUs (AMD EPYC)."]}}